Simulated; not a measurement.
{"formula": "EuRhIn", "space_group": "Pnma", "property": "electric field gradients and quadrupole couplings", "method": {"name": "r²SCAN", "program": "dft", "known_error": "In our tests on 74 crystals, none a known magnet or with a U, 83 quadrupole couplings lay typically 10% from the measured ones, but small ones can be far off, and in four salts with nearly degenerate d orbitals Fe's Mössbauer splittings were mostly 1.6 to 3 times too large."}, "notes": ["The gradients are for atoms at rest. Vzz is the tensor's principal value of largest size. A coupling is the size of eQVzz/h, for the isotope's tabulated quadrupole moment Q (Stone, IAEA, INDC(NDS)-0833, 2021).", "Spin–orbit coupling is left out, which can move the gradients at and beside Eu and In. In our tests it moved some heavy elements' by next to nothing, and Bi's in Bi₂Se₃ by over half.", "We haven't compared a gradient at Eu with measurement, so the known error doesn't cover it.", "The gradients are those of the magnetic state, whose order, uneven filling of the orbitals or slight distortion can give a site a gradient or an asymmetry that the structure's symmetry forbids. Where it makes a site's atoms differ, the largest is given. An NQR line leaves out the hyperfine field of that order, which would split it.", "The remaining notes are on the crystal's structure and ground state.", "r²SCAN puts Eu's filled 4f levels too high, which narrows the gap of a compound of divalent Eu or closes it, and its volume can be 5% too small.", "r²SCAN can choose the wrong magnetic order in a metal."], "caution": "Some of these results are doubtful; see the notes after them.", "structure": {"cell": {"a": 7.371, "b": 4.327, "c": 8.475}, "sites": [["Eu", "4c", 0.0295, 0.25, 0.1769], ["Rh", "4c", 0.2715, 0.25, 0.8722], ["In", "4c", 0.1444, 0.25, 0.5628]], "relaxed_in": "r²SCAN", "starting_structure": "a calculated one from the Materials Project"}, "values": {"sites": {"Eu": {"Vzz_1e21_V_per_m2": 6.06, "asymmetry": 0.13, "isotope": "151Eu", "quadrupole_coupling_size_MHz": 132, "highest_NQR_line_MHz": 39.5}, "Rh": {"Vzz_1e21_V_per_m2": -5.46, "asymmetry": 0.79}, "In": {"Vzz_1e21_V_per_m2": -6.51, "asymmetry": 0.18, "Vzz_axis": "at 52° to its shortest bond (to Rh)", "isotope": "115In", "quadrupole_coupling_size_MHz": 122, "highest_NQR_line_MHz": 20.2}}}, "ground_state": {"method": "r²SCAN", "program": "dft", "energy_above_hull_meV_per_atom": 0, "magnetic_order": "ferromagnetic"}, "notes_on_the_results": {"notes": ["By Löwdin's projections, In's p orbital along the axis of Vzz holds 0.71 electrons, and the two across it 0.64 each on average. These counts move charge from anions to cations, so they compare only between sites with like neighbours, and to about 0.03 electron. In our tests an imbalance of under 0.2 electron followed the gradient poorly.", "At Eu and Rh, a coarser mesh of k-points may change the gradient by up to a quarter, or by 0.04 × 10²¹ V/m² where it is small.", "The remaining notes are on the crystal's structure and ground state.", "Learned potentials relaxed some other structures of this formula and put them higher, and DFT didn't calculate them, so one may still be lower."]}, "run_times": {"this_property": ["r²SCAN single point with electric field gradients, 2 runs (12 atoms, spin-polarised): 46 s (320 k-points) and 2.3 min (720 k-points) on 16 vCPUs (AMD EPYC).", "r²SCAN single point (12 atoms, 384 k-points, spin-polarised): 69 s on 16 vCPUs (AMD EPYC).", "Together these used 67 vCPU-minutes."]}}